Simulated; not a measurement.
{"formula": "La2Nb3O8S2", "space_group": "Pnnm", "property": "refractive index and optical absorption", "method": {"name": "r²SCAN by independent particles, moved to HSE06's gap, without excitons, local fields, phonons or spin–orbit coupling", "program": "dft", "known_error": "In our tests on 54 crystals with direct gaps over 1.2 eV, it missed the refractive index measured below the gap by 3% on average, while Abbe numbers were about a quarter too high, and absorption near the edge was often only half the measured."}, "notes": ["r²SCAN misplaces the f levels of La, so the transitions from or to them are unreliable.", "The onsets share the error of HSE06's gap. In our tests on 150 semiconductors to which it gave 1 to 4 eV, HSE06 missed the measured gap by 0.3 eV on average, and was up to about 1 eV too narrow in ionic ones."], "caution": "Some of these results are doubtful; see the notes after them.", "structure": {"cell": {"a": 9.879, "b": 11.881, "c": 7.648}, "sites": [["La", "4g", 0.2046, 0.3385, 0], ["La", "4g", 0.2707, 0.8484, 0], ["Nb", "4e", 0, 0, 0.288], ["Nb", "8h", 0.1364, 0.5841, 0.2502], ["O", "4g", 0.1334, 0.5531, 0], ["O", "4g", 0.3496, 0.0498, 0], ["O", "8h", 0.0543, 0.3959, 0.2562], ["O", "8h", 0.1972, 0.9749, 0.2653], ["O", "8h", 0.2133, 0.7236, 0.2498], ["S", "4g", 0.0201, 0.1345, 0], ["S", "4g", 0.4816, 0.6544, 0]], "relaxed_in": "r²SCAN", "starting_structure": "a calculated one from the Materials Project"}, "values": {"refractive_index_at_long_wavelengths": 2.44, "electronic_permittivity": 5.93, "refractive_index_at_589_nm": 2.62, "refractive_index_at_589_nm_by_polarisation": {"along a": 2.44, "along b": 2.44, "along c": 2.94}, "birefringence_at_long_wavelengths": 0.249, "birefringence_at_589_nm": 0.507, "abbe_number": null, "onset_of_direct_absorption_at_1_per_μm_eV": 2.38, "onset_above_band_gap_eV": 0.85, "onset_of_direct_absorption_at_10_per_μm_eV": 2.78, "direct_absorption_at_589_nm_per_μm": 0.52, "efficiency_of_an_ideal_solar_cell_0.5_μm_thick_by_direct_absorption_percent": 15.2}, "ground_state": {"method": "r²SCAN", "program": "dft", "energy_above_hull_meV_per_atom": 0, "magnetic_order": "none"}, "notes_on_the_results": {"notes": ["Every transition is moved up by 0.73 eV, which makes the least direct gap 1.53 eV, as in HSE06. That is also its band gap.", "The transition across r²SCAN's least direct gap, at Γ, is forbidden or nearly so: its Kane energy 2|p|²/m is under 0.01 eV. The first transition at that point whose mean Kane energy is 1 eV or more lies 1.36 eV higher.", "Direct absorption that is under 1 per μm, but can still matter in a thick piece, begins at the least direct gap of 1.53 eV.", "Some polarisation reaches 1 per μm at 1.81 eV, and at 2.87 eV all of them do, a spread of 1.07 eV. By axis, it is first reached at 2.87 eV along a, 1.82 eV along b and 1.81 eV along c. In between, the strongest absorption falls back to 0.60 per μm, at 2.06 eV.", "Up to 9 eV, the mean ε₂, smoothed by 0.1 eV, has peaks of 3.8 at 2.9 eV, 8.4 at 6.2 eV and 7.2 at 7.4 eV.", "Light of 589 nm lies above the direct gap, so the index there is the real part of a complex one, which we haven't tested and which can change fast with the wavelength. The mean index rises by 0.2590 from 656 to 486 nm, for an Abbe number of 6.2, which doesn't count, since the crystal absorbs at or near those wavelengths.", "Sunlight (AM1.5G) offers 27.9 mA/cm² above the band gap of 1.53 eV, of which a film 500 nm thick on a mirror, with no reflection at its front, absorbs 13.6. With only the radiative loss of a perfect absorber with that gap, a film's efficiency would be 15.2%.", "The remaining notes are on the crystal's structure and ground state.", "At its size, the gap in r²SCAN is typically 20 to 40% too narrow, by our tests, and can be under half the real one."]}, "run_times": {"this_property": ["HSE06 single point with band energies (60 atoms, 12 k-points, bands at 7 k-points): 66 s on 32 vCPUs (Intel Xeon).", "r²SCAN single point with independent-particle optics (60 atoms, 54 k-points, 585 bands, k·p interpolation between the k-points): 3.1 min on 16 vCPUs (AMD EPYC).", "r²SCAN single point with independent-particle optics (60 atoms, 54 k-points, 1 k-point for the optics, 233 empty bands): 77 s on 16 vCPUs (AMD EPYC).", "Together these used 1.8 vCPU-hours."]}}